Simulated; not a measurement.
{"formula": "Hf2Pd2AlSb", "space_group": "I-42d", "property": "Bader charges", "method": {"name": "r²SCAN, with Bader's analysis of the density", "program": "our DFT code", "known_error": "In our tests on over 100 crystals, our DFT code's and VASP's mean charges of an element differed by 0.01 e in the median, and by about 0.3 e at most, in perchlorates, where our DFT code's match a calculation with all the electrons."}, "notes": ["A Bader charge is not an oxidation state: in a salt it's usually smaller, and in an alloy it also counts how the atoms share the space.", "Our own script averages the atoms' charges, and gives any maximum of the density on a bond between two like atoms of a non-metal or metalloid to those atoms.", "The values leave out spin–orbit coupling.", "The remaining notes are on the crystal's structure and ground state.", "In an intermetallic compound, boride, carbide or silicide of a transition metal, the gap in r²SCAN can be too wide as well as too narrow."], "structure": {"cell": {"a": 6.245, "c": 12.492}, "sites": [["Hf", "8c", 0, 0, 0.2449], ["Pd", "8d", 0.2425, 0.25, 0.125], ["Al", "4a", 0, 0, 0], ["Sb", "4b", 0, 0, 0.5]], "relaxed_in": "r²SCAN", "starting_structure": "a calculated one from the Open Quantum Materials Database"}, "values": {"mean_charges_e": {"Hf": 1.7, "Pd": -2.1, "Al": 1.25, "Sb": -0.44}, "mean_basin_volumes_Å3": {"Hf": 15.3, "Pd": 26.5, "Al": 11.7, "Sb": 26.4}}, "ground_state": {"method": "r²SCAN", "program": "our DFT code", "energy_above_hull_meV_per_atom": 0, "magnetic_order": "none"}, "run_times": {"this_property": ["Our DFT code, r²SCAN single point with Bader charges (12 atoms, 147 k-points): 42 s on 4 vCPUs (AMD EPYC)."]}}